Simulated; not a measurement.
{"formula": "HfRh", "space_group": "Pm-3m", "property": "the formation energy and the cohesive energy", "method": {"name": "the RPA on formation and cohesion, starting from the crystal as relaxed in r²SCAN", "program": "VASP 6.6.1", "as_run": ["VASP calculated the energy by the RPA, with exact exchange, on r²SCAN's orbitals, for the structure that r²SCAN relaxed, and moved no atom."], "by_quantity": ["formation energy, cohesive energy: RPA"], "in_general": "Exact exchange plus correlation in the random-phase approximation (RPA), on r²SCAN's orbitals, for the relaxed crystal, its elements and most free atoms, without vibrations. It takes metals and magnets. In our tests it missed 41 measured formation enthalpies by 0.05 eV per atom on average, and r²SCAN by 0.07. Twelve light insulators' cohesive energies were 0.1 to 0.4 eV per atom below the measurements in Goldzak et al. (2022). VASP gives the exchange and correlation energies. In a second check, our DFT code repeats them for the crystal and most elements, but no free atom. Our own scripts combine and extrapolate runs with several cutoffs, k-meshes, boxes and frozen cores.", "caveats": ["The error is judged from the changes with the k-mesh and from tests against a second program. The cohesive energy's error also has an allowance for the free atoms, which is largest, and partly a guess, for an open d shell. Both errors leave out the RPA's own error.", "The RPA's orbitals, r²SCAN's and not PBEsol's, were chosen here partly because they matched measured energies and volumes slightly better, in tests that may have included this crystal."]}, "notes": ["VASP calculated the energy by the RPA, with exact exchange, on r²SCAN's orbitals, for the structure that r²SCAN relaxed, and moved no atom.", "The error is judged from the changes with the k-mesh and from tests against a second program. The cohesive energy's error also has an allowance for the free atoms, which is largest, and partly a guess, for an open d shell. Both errors leave out the RPA's own error. The calculations went as far as 216 k-points for HfRh."], "structure": {"cell": {"a": 3.254}, "sites": [["Hf", "1a", 0, 0, 0], ["Rh", "1b", 0.5, 0.5, 0.5]], "relaxed_in": "r²SCAN", "starting_structure": "a measured one from the Crystallography Open Database"}, "values": {"formation_energy_by_the_RPA_in_eV_per_atom": -0.84, "cohesive_energy_by_the_RPA_in_eV_per_atom": 6.84}, "notes_on_the_results": {"notes": ["Formation energy by the RPA: −0.84 ± 0.03 eV per atom, from hcp Hf (space group P6_3/mmc) and fcc Rh (space group Fm-3m), whose energies were found beforehand. Solid Hf and Rh are as r²SCAN+rVV10 relaxed them.", "r²SCAN itself gives a formation energy of −0.875 eV per atom.", "Cohesive energy by the RPA: 6.84 ± 0.19 eV per atom, from free atoms, without zero-point motion. For comparison, it gives 6.3 ± 0.3 for hcp Hf and 5.7 ± 0.3 for fcc Rh, in eV per atom.", "r²SCAN itself gives a cohesive energy of 6.78 eV per atom. All of these leave out spin–orbit coupling, which lowers a free atom of Hf, whose shell is open. That alone would make a measured cohesive energy lower."], "on_the_method": {"uncertainty_of_the_calculation": {"formation energy": "0.03 eV per atom", "cohesive energy": "0.19 eV per atom"}}}, "run_times": {"this_calculation": ["Choice of k-meshes: 1 s on 4 vCPUs (Intel Xeon).", "VASP, r²SCAN ground state (2 atoms, 18×18×18 k-mesh): 40 s on 16 vCPUs (Intel Xeon).", "VASP, RPA@r²SCAN total energy with its ground state (2 atoms, 4×4×4 k-mesh, 460 eV cutoff, all bands, 307 eV response cutoff): 8.0 min on 16 vCPUs (AMD EPYC).", "VASP, RPA@r²SCAN total energy at reduced cutoffs with its ground state, 3 runs (2 atoms, 380 eV cutoff, bands to 209 eV, 143 eV response cutoff): from 72 s (4×4×4 k-mesh) to 4.6 min (6×6×6 k-mesh) on 16 vCPUs, summing to 7.7 min.", "Together these used 4.4 vCPU-hours."]}}